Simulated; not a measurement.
{"formula": "Zr3PtAu2Al3", "space_group": "P-62m", "property": "electric field gradients and quadrupole couplings", "method": {"name": "r²SCAN", "program": "dft", "known_error": "These runs use's own PAW data, which differ from the ground state's."}, "notes": ["The gradients are for atoms at rest. Vzz is the tensor's principal value of largest size. A coupling is the size of eQVzz/h, for the isotope's tabulated quadrupole moment Q (Stone, IAEA, INDC(NDS)-0833, 2021).", "Spin–orbit coupling is left out, which can move the gradients at and beside Pt and Au. In our tests it moved some heavy elements' by next to nothing, and Bi's in Bi₂Se₃ by over half.", "We haven't compared a gradient at Pt with measurement, so the known error doesn't cover it."], "caution": "Some of these results are doubtful; see the notes after them.", "structure": {"cell": {"a": 6.786, "c": 4.115}, "sites": [["Zr", "3f", 0.4112, 0, 0], ["Pt", "1a", 0, 0, 0], ["Au", "2d", "1/3", "2/3", 0.5], ["Al", "3g", 0.7565, 0, 0.5]], "relaxed_in": "r²SCAN", "starting_structure": "a calculated one from the Open Quantum Materials Database"}, "values": {"sites": {"Zr": {"Vzz_1e21_V_per_m2": -6.06, "asymmetry": 0.85, "isotope": "91Zr", "quadrupole_coupling_size_MHz": 25.8, "highest_NQR_line_MHz": 6.98}, "Pt": {"Vzz_1e21_V_per_m2": -9.37, "asymmetry": 0.0}, "Au": {"Vzz_1e21_V_per_m2": -14.6, "asymmetry": 0.0, "Vzz_axis": "along c", "isotope": "197Au", "quadrupole_coupling_size_MHz": 193, "highest_NQR_line_MHz": 96.4}, "Al": {"Vzz_1e21_V_per_m2": 0.79, "asymmetry": 0.44, "isotope": "27Al", "quadrupole_coupling_size_MHz": 2.79, "highest_NQR_line_MHz": 0.808}}}, "ground_state": {"method": "r²SCAN", "program": "dft", "energy_above_hull_meV_per_atom": 0, "magnetic_order": "none"}, "notes_on_the_results": {"notes": ["By Löwdin's projections in the DFT code, Au's d orbitals hold 9.45 electrons, and dxy + dx²−y² − (dxz + dyz)/2 − dz² is 0.00, with z along the axis of Vzz. These counts move charge from anions to cations, so they compare only between sites with like neighbours, and to about 0.03 electron. A positive imbalance makes Vzz more positive, but uneven p orbitals, which aren't counted, often outweigh it.", "The gradient at Pt is what is left of large parts that cancel.", "The gradient at Au is less sure than the known error says. Those of linear gold(I) were 11 to 38% too small, and those of square-planar gold(III) up to 1.9 mm/s off, most of all where the measured one is near zero.", "At Zr, Pt and Al, a coarser mesh of k-points may change the gradient by up to a quarter, or by 0.04 × 10²¹ V/m² where it is small.", "Where the asymmetry is near 1, Vzz's sign and axis say little."]}, "run_times": {"this_property": ["r²SCAN single point with electric field gradients (9 atoms, 2,880 k-points): 2.3 min on 4 vCPUs (Intel Xeon).", "r²SCAN single point with electric field gradients on a coarser k-mesh as a check (9 atoms, 1,600 k-points): 41 s on 4 vCPUs (Intel Xeon).", "r²SCAN single point (9 atoms, 768 k-points): 34 s on 4 vCPUs (AMD EPYC).", "Together these used 14 vCPU-minutes."]}}